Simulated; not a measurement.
{"formula": "MnTaSe4", "space_group": "C2/m", "property": "magnetic moments under pressure", "method": {"name": "r²SCAN+rVV10, from cells of slightly less and more volume with the shape and atoms relaxed, at 0 K", "program": "dft", "known_error": "In our tests of r²SCAN on three strongly magnetic metals, the net moment's fall with pressure was within 12% of the measured one in two of them, but three times too small in YFe₂, and in 29 crystals whose d ln m/d ln V was 1 or more, another meta-GGA found no magnetic order in half, and typically differed by a factor of two in the rest."}, "notes": ["Its molecules, chains or layers are only weakly bound to one another, so the modulus, and any slope per GPa, is rough.", "The values leave out spin–orbit coupling.", "The remaining notes are on the crystal's structure and ground state.", "Without a U, r²SCAN+rVV10 can turn an insulating sulfide or selenide with moments into a metal, as r²SCAN did GaV₄S₈ in our tests, though most such metals had no gap in HSE06 either.", "r²SCAN+rVV10 can give a metal moments that are too large, or that the real one lacks, and can choose the wrong order."], "structure": {"cell": {"a": 13.567, "b": 3.583, "c": 6.21, "beta": 116.84}, "sites": [["Mn", "2a", 0, 0, 0], ["Ta", "2d", 0, 0.5, 0.5], ["Se", "4i", 0.1262, 0, 0.7978], ["Se", "4i", 0.3758, 0, 0.7082]], "relaxed_in": "r²SCAN+rVV10", "starting_structure": "a calculated one from the Alexandria database"}, "values": {"log_moment_slope_with_log_volume": 0.43, "hydrostatic_bulk_modulus_GPa": 30.8}, "ground_state": {"method": "r²SCAN+rVV10", "program": "dft", "energy_above_hull_meV_per_atom": 24, "magnetic_order": "ferromagnetic"}, "notes_on_the_results": {"notes": ["With 2% less and more volume (steps of 0.02 in ln V), and the shape and atoms relaxed, in the same magnetic order, the pressure changes by +0.68 and −0.55 GPa, which is a bulk modulus of 30.8 GPa. Each 1% of volume changes a by 0.57%, b by 0.16% and c by 0.17%, and the angles too.", "The integral of the spin density's size, which is 0.79 μB per atom, changes by −0.86% when squeezed and by +0.86% when stretched, so d ln m/d ln V is 0.43. The net moment changes by −0.021 and +0.021 μB per formula unit."]}, "run_times": {"this_property": ["r²SCAN+rVV10 relaxation in a fixed cell, 9 runs (6 atoms, 648 k-points, spin-polarised): from 21 s (3 steps) to 33 s (4 steps) on 16 vCPUs (AMD EPYC), summing to 3.9 min."]}}